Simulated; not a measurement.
{"formula": "DyVO4", "space_group": "I4_1/amd", "property": "relaxed structure and ground state", "method": {"name": "BEEF-vdW", "program": "VASP 6.6.1", "in_general": "The crystal is relaxed with density functional theory in VASP, a plane-wave PAW code, using BEEF-vdW, a nonlocal van der Waals functional that was trained on molecules, solids and surfaces, with spin. DFT starts from a learned potential's guess (PET-MAD or PET-OMat) where that lies near the starting structure, and from the starting structure too where the guess goes far. A few collinear magnetic orders are tried wherever a moment survives, and the relaxation keeps the starting symmetry unless such an order lowers it. All this is at 0 K, for perfectly ordered crystals, without zero-point energy, spin–orbit coupling or a Hubbard U. VASP gives the energies, forces and stresses, and our own optimiser moves the atoms and the cell, with the stress corrected for the finite cutoff.", "caveats": ["Holding 4f in the core can leave false steps in formation energy against La and Lu, which keep it in the valence. We haven't measured them in BEEF-vdW. A frozen 4f shell overstates the lanthanides' contraction. In our r²SCAN tests against measured cells, insulators' volumes were typically 2% too large with Pr or Nd and 1 to 2% too small with Dy to Tm, against 0.5% too large with Y, La or Lu.", "Our PAW files hold the 4f electrons of Dy in the core, as those of a trivalent ion, so its 4f moments and levels are left out unless a method treats that shell by name."]}, "notes": ["Dy is calculated as trivalent, with its 4f electrons held in the core, so their moment and levels are left out.", "Holding 4f in the core can leave false steps in formation energy against La and Lu, which keep it in the valence. We haven't measured them in BEEF-vdW. A frozen 4f shell overstates the lanthanides' contraction. In our r²SCAN tests against measured cells, insulators' volumes were typically 2% too large with Pr or Nd and 1 to 2% too small with Dy to Tm, against 0.5% too large with Y, La or Lu."], "values": {"volume_Å3_per_atom": 13.77, "density_g_per_cm3": 5.57, "formation_energy_eV_per_atom": -3.07, "band_gap_eV": 2.91, "least_direct_gap_eV": 2.91, "magnetic_order_without_4f_moments": "none"}, "structure": {"origin_choice": 2, "cell": {"a": 7.22, "c": 6.343}, "sites": [["Dy", "4a", 0, 0.75, 0.125], ["V", "4b", 0, 0.25, 0.375], ["O", "16h", 0, 0.0665, 0.2016]], "relaxed_in": "BEEF-vdW", "starting_structure": "a measured one from the Crystallography Open Database", "before_relaxation": {"space_group": "I4_1/amd", "origin_choice": 2, "cell": {"a": 7.143, "c": 6.313}, "sites": [["Dy", "4a", 0, 0.75, 0.125], ["V", "4b", 0, 0.25, 0.375], ["O", "16h", 0, 0.065, 0.199]]}}, "measured": ["Measured at an unlisted temperature: a = 7.143 Å and c = 6.313 Å (Fuess and Kallel, Journal of Solid State Chemistry 5, 11, 1972; COD 1526060). The relaxed volume is 2.6% larger. In the measured cell, the relaxed fractional coordinates put every atom within 0.02 Å of its measured place."], "notes_on_the_results": {"notes": ["Relaxed DyVO₄: space group I4_1/amd, 12 atoms in the primitive cell, 13.77 Å³ per atom, 5.57 g/cm³", "Neighbours: Dy has 8 O (4 at 2.34 and 4 at 2.46 Å) [distorted DyO₈ triangular dodecahedron]. V has 4 O at 1.72 Å [VO₄ tetrahedron, angles 101 to 114°]. O has 1 V at 1.72 Å and 2 Dy at 2.34 and 2.46 Å. The shortest Dy–V distance is 3.17 Å, Dy–Dy 3.94 Å and V–V 3.94 Å.", "Formation energy: −3.070 eV per atom, from hcp Dy (space group P6_3/mmc), bcc V (space group Im-3m) and O₂ molecules.", "Magnetism: no moments survive from a start with parallel spins. Dy's 4f moment is left out, since its 4f electrons are held in the core.", "Band gap (BEEF-vdW): 2.91 eV, direct, at Γ."]}, "run_times": {"this_calculation": ["VASP, BEEF-vdW single point, 2 runs (12 atoms): 44 s (3×3×3 k-mesh, spin-polarised, light settings) and 89 s (5×5×5 k-mesh) on 16 vCPUs.", "The learned potential PET-OMat, finite-difference Hessian to precondition DFT's relaxation (12 atoms): 12 s on 4 vCPUs (AMD EPYC).", "VASP, BEEF-vdW relaxation (12 atoms, 3×3×3 k-mesh, 3 steps): 93 s on 16 vCPUs (AMD EPYC).", "VASP, BEEF-vdW single point with band energies (12 atoms, 4×4×4 k-mesh, bands at 79 k-points): 2.8 min on 16 vCPUs (AMD EPYC).", "Together these used 1.8 vCPU-hours."]}}